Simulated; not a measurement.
{"formula": "NaCaBr2Cl", "space_group": "Cmcm", "property": "refractive index and optical absorption", "method": {"name": "r²SCAN+rVV10 by independent particles, moved to HSE06's gap, without excitons, local fields, phonons or spin–orbit coupling", "program": "dft", "known_error": "In our tests on 54 crystals with direct gaps over 1.2 eV, it missed the refractive index measured below the gap by 3% on average, while Abbe numbers were about a quarter too high, and absorption near the edge was often only half the measured."}, "notes": ["The onsets rest on HSE06's gap, which is too narrow in such halides, and leave out excitons, which lower a real edge and so take back part of that error. In our tests on five, that gap lay from 1.5 eV under the measured edge of absorption to 0.3 above it.", "The remaining notes are on the crystal's structure and ground state.", "The gap of a halide in r²SCAN+rVV10 is typically 25 to 35% too narrow, by our tests."], "caution": "Some of these results are doubtful; see the notes after them.", "structure": {"cell": {"a": 4.103, "b": 13.272, "c": 9.953}, "sites": [["Na", "4c", 0, 0.2688, 0.25], ["Ca", "4a", 0, 0, 0], ["Br", "8f", 0, 0.3574, 0.5662], ["Cl", "4c", 0, 0.9135, 0.25]], "relaxed_in": "r²SCAN+rVV10", "starting_structure": "a calculated one from the Alexandria database"}, "values": {"refractive_index_at_long_wavelengths": 1.75, "electronic_permittivity": 3.07, "refractive_index_at_589_nm": 1.78, "refractive_index_at_589_nm_by_polarisation": {"along a": 1.8, "along b": 1.79, "along c": 1.76}, "birefringence_at_long_wavelengths": 0.032, "birefringence_at_589_nm": 0.035, "abbe_number": 36, "onset_of_direct_absorption_at_1_per_μm_eV": 5.79, "onset_above_band_gap_eV": 0.24, "onset_of_direct_absorption_at_10_per_μm_eV": 6.25, "direct_absorption_at_589_nm_per_μm": 0, "efficiency_of_an_ideal_solar_cell_0.5_μm_thick_by_direct_absorption_percent": 0.0}, "ground_state": {"method": "r²SCAN+rVV10", "program": "dft", "energy_above_hull_meV_per_atom": 20, "magnetic_order": "none"}, "notes_on_the_results": {"notes": ["Every transition is moved up by 0.54 eV, which makes the least direct gap 5.55 eV, as in HSE06. That is also its band gap.", "The transition across r²SCAN+rVV10's least direct gap, at Γ, is allowed: its Kane energy 2|p|²/m is 1.41 eV, as a mean over polarisations (0.00 along a, 0.00 along b and 4.2 along c).", "Some polarisation reaches 1 per μm at 5.59 eV, and at 6.06 eV all of them do, a spread of 0.47 eV. By axis, it is first reached at 6.06 eV along a, 5.84 eV along b and 5.59 eV along c.", "Up to 13 eV, the mean ε₂, smoothed by 0.1 eV, has peaks of 4.8 at 8.4 eV and 3.5 at 12.1 eV.", "Spin–orbit coupling, which is left out, narrows the band gap by 0.06 eV, and may move the onsets by as much."]}, "run_times": {"this_property": ["HSE06 single point with band energies (10 atoms, 24 k-points, bands at 4 k-points): 15 s on 16 vCPUs (Intel Xeon).", "r²SCAN+rVV10 single point with independent-particle optics (10 atoms, 81 k-points, 99 bands, k·p interpolation between the k-points): 64 s on 4 vCPUs (Intel Xeon).", "r²SCAN+rVV10 single point with independent-particle optics (10 atoms, 81 k-points, 1 k-point for the optics, 38 empty bands): 40 s on 4 vCPUs (Intel Xeon).", "Together these used 11 vCPU-minutes."]}}